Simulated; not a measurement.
{"formula": "Y2CoPt3Si4", "space_group": "P-4m2", "property": "relaxed structure and formation energy", "method": {"name": "r²SCAN", "program": "dft", "known_error": "On magnetic metals in our tests, it missed measured formation enthalpies by 0.08 eV per atom and volumes by 2% on average. Its competing phases and elements may have used any of our builds. Put on one zero, their energies agreed within 0.13 meV per atom in nine of ten, but about one magnetic run in fifty ended in another state."}, "notes": ["A learned potential took the relaxation's first steps, and DFT finished it. No distortion of lower symmetry was looked for, except any that an order of spins or orbitals brings, so the crystal may be unstable against one.", "The values with spin–orbit coupling rest on a further run, with no atom moved and the spins started along c. All the others leave it out.", "The hull is built from a list of measured and predicted phases of these elements, in the same method. Most of those were relaxed by a learned potential and then loosely by DFT, which in a few left the potential's cell as it was.", "In our tests the cohesive energies of 22 transition metals missed by 0.4 eV per atom on average, and a compound carries its elements' errors in proportion.", "The states at the Fermi level are averaged over about 0.1 eV.", "A label such as Pt1 counts that element's sites, in the structure's order.", "The formation energy is relative to hcp Y (ferromagnetic in r²SCAN, unlike the real metal; the moments lower that metal by about 40 meV per Y atom), ferromagnetic fcc Co (lower in r²SCAN than its usual form), fcc Pt and diamond Si.", "Our list of phases has no other structure of this formula, so none was compared.", "r²SCAN puts the magnetic metals Cr, Fe and Co too low in energy beside many of their compounds, so one that has been made can seem unstable, most of all where that element is among its competing phases. In our tests, the formation energies of CoSb, Co₂P, Zr₂Co, HfCo₂, FeGe, FeSi and Cr₃Si lay about 0.1 to 0.2 eV per atom above measured ones, but those of Pt's alloys with Cr or Fe (CrPt₃, FePt, FePt₃ and Fe₃Pt) lay about as far below.", "r²SCAN can give a metal moments that are too large, or that the real one lacks, and can choose the wrong order."], "structure": {"cell": {"a": 4.1, "c": 9.901}, "sites": [["Y", "2g", 0, 0.5, 0.2455], ["Co", "1a", 0, 0, 0], ["Pt", "1b", 0.5, 0.5, 0], ["Pt", "2g", 0, 0.5, 0.6288], ["Si", "1c", 0.5, 0.5, 0.5], ["Si", "1d", 0, 0, 0.5], ["Si", "2g", 0, 0.5, 0.8731]], "relaxed_in": "r²SCAN", "before_relaxation": {"source": "a calculated one from the Alexandria database", "space_group": "P-4m2", "cell": {"a": 4.11, "c": 9.968}, "sites": [["Y", "2g", 0, 0.5, 0.2457], ["Co", "1a", 0, 0, 0], ["Pt", "1b", 0.5, 0.5, 0], ["Pt", "2g", 0, 0.5, 0.6298], ["Si", "1c", 0.5, 0.5, 0.5], ["Si", "1d", 0, 0, 0.5], ["Si", "2g", 0, 0.5, 0.8727]]}}, "values": {"formation_energy_eV_per_atom": -1.077, "energy_above_hull_meV_per_atom": 0, "cohesive_energy_eV_per_atom": 5.94, "band_gap_eV": 0.0, "states_at_fermi_level_per_eV_per_atom": 0.38, "unenhanced_sommerfeld_coefficient_mJ_per_K2_per_mol_of_atoms": 0.9, "density_g_per_cm3": 9.32, "volume_Å3_per_atom": 16.64, "magnetic_order": "antiferromagnetic", "kind_of_order_is_decided_in_this_method": true, "net_moment_μB_per_formula_unit": 0.0, "formation_energy_with_spin_orbit_eV_per_atom": -1.074, "band_gap_with_spin_orbit_eV": 0.0, "states_at_fermi_level_with_spin_orbit_per_eV_per_atom": 0.38, "dimensions_of_bonding": 3, "is_polar": false, "nearest_neighbours_Å": {"Co–Si": 2.4, "Pt–Si": 2.4, "Y–Si": 3.13}, "neighbours": {"Y": "8 Si (4 at 3.13 and 4 at 3.25 Å), 6 Pt (4 at 3.15 and 2 at 3.18 Å) and 2 Co at 3.18 Å [1 more Si at 3.69 Å]", "Co": "4 Si at 2.40 Å, 4 Pt at 2.90 Å and 4 Y at 3.18 Å", "Pt1": "4 Si at 2.40 Å, 4 Co at 2.90 Å and 4 Y at 3.18 Å", "Pt2": "5 Si (4 at 2.41 and 1 at 2.42 Å) and 4 Y at 3.15 Å", "Si1 and Si2": "4 Pt at 2.41 Å, 4 Si at 2.90 Å and 4 Y at 3.25 Å", "Si3": "2 Co at 2.40 Å, 3 Pt (2 at 2.40 and 1 at 2.42 Å) and 4 Y at 3.13 Å [1 more Y at 3.69 Å]"}, "shortest_distances_of_other_pairs_Å": {"Pt–Pt": 3.86}, "lowest_mixture_of_other_formulas": [{"formula": "YPt2Si2", "space_group": "P4/nmm", "share_of_atoms": 0.5, "formation_energy_eV_per_atom": -1.167, "structure_is_from": "the Materials Project"}, {"formula": "YPtSi", "space_group": "Pmmn", "share_of_atoms": 0.3, "formation_energy_eV_per_atom": -1.292, "structure_is_by_analogy": true}, {"formula": "CoSi", "space_group": "P2_13", "share_of_atoms": 0.2, "formation_energy_eV_per_atom": -0.479, "structure_is_from": "the Materials Project"}], "energy_above_that_mixture_meV_per_atom": -10}, "notes_on_the_results": {"notes": ["The relaxed crystal is itself among the listed phases, one from Alexandria."]}, "run_times": {"relaxation_and_ground_state": ["The learned potential PET-OMat, first guess at the structure, which DFT may not use (10 atoms): 9 s on 4 vCPUs (AMD EPYC).", "r²SCAN single point, 4 runs (10 atoms): from 13 s (256 k-points, light settings) to 30 s (324 k-points, spin-polarised, light settings) on 4 vCPUs, summing to 77 s.", "r²SCAN single point, 8 runs (spin-polarised): from 13 s (20 atoms, 128 k-points, light settings) to 33 s (40 atoms, 81 k-points, light settings) on 16 vCPUs (AMD EPYC), summing to 3.0 min.", "r²SCAN relaxation, 4 runs (spin-polarised): from 19 s (10 atoms, 256 k-points, 5 steps) to 58 s (20 atoms, 294 k-points, 4 steps) on 16 vCPUs (AMD EPYC), summing to 2.2 min.", "r²SCAN single point with band energies (20 atoms, 294 k-points, bands at 88 k-points, spin-polarised): 73 s on 16 vCPUs (AMD EPYC).", "r²SCAN single point with density of states (20 atoms, 75 k-points, 600-point k-mesh for the density of states, spin-polarised): 32 s on 16 vCPUs (AMD EPYC).", "r²SCAN+SOC single point with density of states (20 atoms, 75 k-points, 600-point k-mesh for the density of states): 74 s on 16 vCPUs (AMD EPYC).", "Together these used 2.3 vCPU-hours."]}}